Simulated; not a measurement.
{"formula": "MgSnF6", "space_group": "P312", "property": "elastic stiffness", "method": {"name": "r²SCAN, from the stresses under strains of about 1% with the atoms relaxed, at 0 K", "program": "dft", "known_error": "In our tests of r²SCAN on semiconductors and insulators without moments, the bulk modulus was typically 6% from the measured one (167 crystals), and the shear modulus 4%, mostly too high (57)."}, "notes": ["The constants are the independent ones, in Voigt's notation, with x along a and y in the plane of a and b.", "The first three moduli are a polycrystal's, as Hill's means of Reuss's and Voigt's bounds, and they give the sound speeds and the Debye temperature. The hydrostatic bulk modulus is a single crystal's, in the limit of zero pressure. The minimum conductivity is Cahill's estimate of what vibrations alone would carry in the same solid fully disordered, at high temperature, and isn't the crystal's.", "An elastically stable crystal can still have unstable vibrations.", "The values leave out spin–orbit coupling.", "The remaining notes are on the crystal's structure and ground state.", "The gap of a halide in r²SCAN is typically 25 to 35% too narrow, by our tests."], "caution": "The crystal's structure or ground state is in some doubt; see the notes after the results.", "structure": {"cell": {"a": 4.941, "c": 4.707}, "sites": [["Mg", "1a", 0, 0, 0], ["Sn", "1d", "1/3", "2/3", 0.5], ["F", "6l", 0.0217, 0.3343, 0.2522]], "relaxed_in": "r²SCAN", "starting_structure": "a calculated one from the Alexandria database"}, "values": {"bulk_modulus_GPa": 53.3, "shear_modulus_GPa": 36.6, "young_modulus_GPa": 89.3, "poisson_ratio": 0.22, "elastically_stable": true, "elastic_constants_GPa": {"C11": 80.8, "C12": 28.2, "C13": 38.5, "C33": 121, "C44": 54.3, "C15": 1.0}, "density_g_per_cm3": 4.29, "hydrostatic_bulk_modulus_GPa": 51.9, "bulk_modulus_bounds_GPa": [51.9, 54.7], "shear_modulus_bounds_GPa": [34.4, 38.8], "universal_anisotropy_index": 0.69, "bulk_over_shear_modulus": 1.46, "young_moduli_along_x_y_z_GPa": [64.8, 64.8, 93.3], "linear_compressibilities_along_x_y_z_per_TPa": [8.06, 8.06, 3.15], "longitudinal_sound_speed_km_per_s": 4.88, "transverse_sound_speed_km_per_s": 2.92, "mean_sound_speed_km_per_s": 3.23, "debye_temperature_K": 415, "minimum_lattice_thermal_conductivity_W_per_m_K": 1.1}, "ground_state": {"method": "r²SCAN", "program": "dft", "energy_above_hull_meV_per_atom": 17, "magnetic_order": "none"}, "notes_on_the_results": {"notes": ["The remaining notes are on the crystal's structure and ground state.", "The crystal lies 17 meV per atom above another structure of this formula, one from the Materials Project in space group R-3."]}, "run_times": {"this_property": ["r²SCAN relaxation in a fixed cell for the elastic constants, 4 runs (8 atoms, 6×6×6 k-mesh): from 8 s to 19 s (both of those: 5 steps) on 16 vCPUs (Intel Xeon), summing to 61 s.", "r²SCAN relaxation in a fixed cell for the elastic constants (8 atoms, 6×6×6 k-mesh, 4 steps): 24 s on 4 vCPUs (Intel Xeon).", "Together these used 18 vCPU-minutes."]}}